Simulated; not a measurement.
{"formula": "MnGeAs2", "space_group": "I-42d", "property": "the gap and the moments in a hybrid functional", "method": {"name": "a hybrid functional, starting from the crystal as relaxed in r²SCAN", "program": "dft", "settings": {"hybrid": "r2SCAN0"}, "run_in": "r²SCAN0", "as_run": ["The DFT code calculated the crystal as relaxed in r²SCAN, with no atom moved and in its magnetic order, in r²SCAN0, which has 25% exact exchange at every range, with the rest of exchange and correlation from r²SCAN."], "in_general": "Bands and any moments are made self-consistent in the hybrid from the ground state's magnetic order, with atoms held and without spin–orbit coupling. The less a crystal screens, the more exact exchange it needs. In our tests against 125 nonmagnetic solids' measured gaps, HSE06 was mostly nearer where PBE0 gave under 5 eV, which averaged 0.5 too wide. PBE0 was nearer above. Beyond 6.5 eV both fell short. The DFT code gives the levels and the moments, and our own scripts find the band edges among them."}, "notes": ["The DFT code calculated the crystal as relaxed in r²SCAN, with no atom moved and in its magnetic order, in r²SCAN0, which has 25% exact exchange at every range, with the rest of exchange and correlation from r²SCAN."], "structure": {"cell": {"a": 5.823, "c": 11.066}, "sites": [["Mn", "4a", 0, 0, 0], ["Ge", "4b", 0, 0, 0.5], ["As", "8d", 0.2619, 0.25, 0.125]], "relaxed_in": "r²SCAN", "starting_structure": "a calculated one from the Alexandria database"}, "values": {"band_gap_by_r²SCAN0_in_eV": 2.46}, "notes_on_the_results": {"notes": ["Band gap (r²SCAN0): 2.46 eV, indirect, from Γ to the zone-boundary point k = (0, 0, 1). The least direct gap is 2.74 eV, at Γ. r²SCAN's own gap is 1.08 eV, and its least direct gap is 1.41 eV. Here k is in the reciprocal axes of the conventional cell.", "Moments in r²SCAN0: Mn 4.34 (4.09 before) μB, with a net moment of 0.00 μB per formula unit."]}, "run_times": {"this_calculation": ["r²SCAN0 single point with band energies (8 atoms, 75 k-points, bands at 6 k-points, spin-polarised): 2.2 min on 16 vCPUs (Intel Xeon)."]}}